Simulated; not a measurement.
{"formula": "Au8Al2Sn", "space_group": "C2/m", "property": "band gap", "method": {"name": "HSE06, without phonons or spin–orbit coupling", "program": "dft", "known_error": "In our tests HSE06 closed several narrow gaps, of up to 0.3 eV, and an optical one of 0.75 eV. A zero can also be false where the real crystal has a lower symmetry."}, "structure": {"cell": {"a": 16.183, "b": 3.812, "c": 6.651, "beta": 105.24}, "sites": [["Au", "4i", 0.0919, 0, 0.4411], ["Au", "4i", 0.1767, 0, 0.9386], ["Au", "4i", 0.3194, 0, 0.7309], ["Au", "4i", 0.4522, 0, 0.2756], ["Al", "4i", 0.2959, 0, 0.3305], ["Sn", "2a", 0, 0, 0]], "relaxed_in": "r²SCAN", "starting_structure": "a calculated one from the Alexandria database"}, "values": {"band_gap_eV": 0.0, "band_gap_with_spin_orbit_eV": null}, "ground_state": {"method": "r²SCAN", "program": "dft", "energy_above_hull_meV_per_atom": 44, "band_gap_eV": 0.0, "band_gap_with_spin_orbit_eV": 0.0, "magnetic_order": "none"}, "notes_on_the_results": {"notes": ["HSE06 with spin–orbit coupling wasn't run, since so plain a metal would have no gap with it either."]}, "run_times": {"this_property": ["HSE06 single point with band energies (11 atoms, 80 k-points, bands at 9 k-points): 35 s on 16 vCPUs (AMD EPYC)."]}}